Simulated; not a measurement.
{"formula": "Ba2FeNbO6", "space_group": "P6_3/mmc", "property": "refractive index and optical absorption", "method": {"name": "r²SCAN+U by independent particles, moved to HSE06's gap, without excitons, local fields, phonons or spin–orbit coupling", "program": "dft", "known_error": "We have no test on magnets, and in our tests on 54 other crystals with direct gaps over 1.2 eV, it missed the refractive index measured below the gap by 3% on average."}, "notes": ["In a magnet one shift for all transitions is crude, and those within an ion's own shell, which colour many such crystals, are missing.", "The onsets share the error of HSE06's gap. In our tests on 44 magnetic insulators of 3d metals, HSE06 missed the measured gap, mostly an edge of absorption, by 0.7 eV on average, and was usually too wide.", "The remaining notes are on the crystal's structure and ground state.", "In our tests on oxides, the gap in r²SCAN with a U missed measured ones by 0.5 eV on average, and was about as often too wide as too narrow.", "r²SCAN+U can choose the wrong magnetic order, or give one to a crystal that really has none."], "caution": "Some of these results are doubtful; see the notes after them.", "structure": {"cell": {"a": 5.782, "c": 19.003}, "sites": [["Ba", "2a", 0, 0, 0], ["Ba", "2c", "1/3", "2/3", 0.25], ["Ba", "4f", "1/3", "2/3", 0.6412], ["Fe", "4e", 0, 0, 0.1822], ["Nb", "4f", "1/3", "2/3", 0.0634], ["O", "6g", 0.5, 0, 0], ["O", "6h", 0.8461, 0.6922, 0.25], ["O", "12k", 0.1709, 0.3418, 0.1199]], "relaxed_in": "r²SCAN+U (U = 2.5 eV on Fe)", "starting_structure": "a calculated one from the Materials Project"}, "values": {"refractive_index_at_long_wavelengths": 2.18, "electronic_permittivity": 4.74, "refractive_index_at_589_nm": 2.25, "refractive_index_at_589_nm_by_polarisation": {"across c": 2.24, "along c": 2.27}, "birefringence_at_long_wavelengths": 0.02, "birefringence_at_589_nm": 0.029, "abbe_number": 20, "onset_of_direct_absorption_at_1_per_μm_eV": 3.39, "onset_above_band_gap_eV": 0.62, "onset_of_direct_absorption_at_10_per_μm_eV": 4.1, "direct_absorption_at_589_nm_per_μm": 0, "efficiency_of_an_ideal_solar_cell_0.5_μm_thick_by_direct_absorption_percent": 2.2}, "ground_state": {"method": "r²SCAN+U", "program": "dft", "energy_above_hull_meV_per_atom": 26, "magnetic_order": "antiferromagnetic"}, "notes_on_the_results": {"notes": ["Every transition is moved up by 0.92 eV, which makes the least direct gap 2.77 eV, as in HSE06. That is also its band gap, to within 0.02 eV.", "The transition across r²SCAN+U's least direct gap is forbidden or nearly so: its Kane energy 2|p|²/m is under 0.01 eV. The first transition at that point whose mean Kane energy is 1 eV or more lies 1.47 eV higher.", "Direct absorption that is under 1 per μm, but can still matter in a thick piece, begins at the least direct gap of 2.77 eV.", "Some polarisation reaches 1 per μm at 3.22 eV, and at 3.59 eV all of them do, a spread of 0.37 eV. By axis, it is first reached at 3.50 eV across c and 3.27 eV along c. In between, the strongest absorption falls back to 1.2 per μm, at 3.31 eV.", "Up to 10 eV, the mean ε₂, smoothed by 0.1 eV, has peaks of 5.4 at 5.6 eV and 5.7 at 6.3 eV.", "Sunlight (AM1.5G) offers 3.4 mA/cm² above the band gap of 2.76 eV, of which a film 500 nm thick on a mirror, with no reflection at its front, absorbs 1.0. With only the radiative loss of a perfect absorber with that gap, a film's efficiency would be 2.2%.", "The order of its spins splits polarisations that the given structure makes alike, so the spread of the onsets is unsure, and the birefringence may owe something to that order.", "The remaining notes are on the crystal's structure and ground state.", "The crystal lies 26 meV per atom above another structure of this formula, one from the Materials Project in space group Fm-3m."]}, "run_times": {"this_property": ["HSE06 single point with band energies (80 atoms, 6 k-points, bands at 1 k-point, spin-polarised): 2.2 min on 32 vCPUs (Intel Xeon).", "r²SCAN+U single point with independent-particle optics (80 atoms, 48 k-points, 735 bands, k·p interpolation between the k-points, spin-polarised): 17 min on 16 vCPUs (AMD EPYC).", "r²SCAN+U single point with independent-particle optics (80 atoms, 48 k-points, 1 k-point for the optics, 272 empty bands, spin-polarised): 22 min on 16 vCPUs (AMD EPYC).", "Together these used 12 vCPU-hours."]}}